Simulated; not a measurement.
{"formula": "Li4P2S6", "space_group": "P-3m1", "property": "electric field gradients and quadrupole couplings", "method": {"name": "r²SCAN", "program": "dft", "known_error": "In our tests on 74 crystals, 83 quadrupole couplings of various elements lay typically 10% from the measured ones, and within 25% four times in five, though small ones can be far off."}, "notes": ["The gradients are for atoms at rest. Vzz is the tensor's principal value of largest size. A coupling is the size of eQVzz/h, for the isotope's tabulated quadrupole moment Q (Stone, IAEA, INDC(NDS)-0833, 2021). A site's number counts its element's sites in the structure's order.", "The remaining notes are on the crystal's structure and ground state.", "The gap in r²SCAN is typically 20 to 30% too narrow, by our tests."], "caution": "The crystal's structure or ground state is in some doubt; see the notes after the results.", "values": {"sites": {"Li1": {"Vzz_1e21_V_per_m2": 0.035, "asymmetry": 0.67, "Vzz_axis": "towards a neighbouring S", "isotope": "7Li", "quadrupole_coupling_size_MHz": 0.034, "highest_NQR_line_MHz": 0.018}, "Li2": {"Vzz_1e21_V_per_m2": -0.037, "asymmetry": 0.06, "Vzz_axis": "towards a neighbouring S", "isotope": "7Li", "quadrupole_coupling_size_MHz": 0.036, "highest_NQR_line_MHz": 0.018}, "P1": {"Vzz_1e21_V_per_m2": -0.7, "asymmetry": 0.0}, "P2": {"Vzz_1e21_V_per_m2": -0.61, "asymmetry": 0.0}, "P3": {"Vzz_1e21_V_per_m2": -0.62, "asymmetry": 0.0}, "S1": {"Vzz_1e21_V_per_m2": 19.6, "asymmetry": 0.08, "isotope": "33S", "quadrupole_coupling_size_MHz": 32.9, "highest_NQR_line_MHz": 16.5}, "S2": {"Vzz_1e21_V_per_m2": 19.6, "asymmetry": 0.09, "isotope": "33S", "quadrupole_coupling_size_MHz": 32.9, "highest_NQR_line_MHz": 16.5}, "S3": {"Vzz_1e21_V_per_m2": 19.6, "asymmetry": 0.08, "isotope": "33S", "quadrupole_coupling_size_MHz": 32.8, "highest_NQR_line_MHz": 16.4}}}, "structure": {"cell": {"a": 10.54, "c": 6.609}, "sites": [["Li", "6g", 0.3332, 0, 0], ["Li", "6h", 0.3334, 0, 0.5], ["P", "2c", 0, 0, 0.1697], ["P", "2d", "1/3", "2/3", 0.3238], ["P", "2d", "1/3", "2/3", 0.6652], ["S", "6i", 0.1082, 0.8918, 0.2412], ["S", "6i", 0.2253, 0.7747, 0.739], ["S", "6i", 0.4416, 0.5584, 0.2532]], "relaxed_in": "r²SCAN", "starting_structure": "a measured one from the Crystallography Open Database"}, "ground_state": {"method": "r²SCAN", "program": "dft", "energy_above_hull_meV_per_atom": 0, "magnetic_order": "none"}, "notes_on_the_results": {"notes": ["The remaining notes are on the crystal's structure and ground state.", "The crystal's relaxation began in space group P321 with 36 atoms in the primitive cell, and ended within 0.03 Å of the higher symmetry of space group P-3m1.", "Learned potentials relaxed some other structures of this formula and put them higher, and DFT didn't calculate them, so one may still be lower."]}, "run_times": {"this_property": ["r²SCAN single point with electric field gradients (36 atoms, 72 k-points): 8 s on 16 vCPUs (AMD EPYC)."]}}